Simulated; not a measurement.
{"formula": "Ba2LaCu2NbO8", "space_group": "I4/mcm", "property": "magnetic ground state among collinear orders", "method": {"name": "r²SCAN+U (U = 3 eV on Cu)", "program": "dft", "known_error": "It can choose the wrong order, or give one to a crystal that really has none, and on three antiferromagnets of divalent Cu in our tests, r²SCAN with a U made the strongest coupling 1.3 to 1.9 times the measured one. Its competing phases and elements may have used one too. Put on one zero, their energies agreed within 0.13 meV per atom in nine of ten, but about one magnetic run in fifty ended in another state."}, "notes": ["The moments are spins alone, and a site's is that within a sphere whose radius is about 0.4 of its atom's shortest bond.", "In our tests on ten oxides and oxychlorides of divalent Cu, the gap in r²SCAN with a U missed measured ones by 0.4 eV on average, and was from 1.0 too narrow to 0.4 too wide."], "caution": "Some of these results are doubtful; see the notes after them.", "structure": {"cell": {"a": 5.61, "c": 24.182}, "sites": [["Ba", "8g", 0, 0.5, 0.0973], ["La", "4b", 0, 0.5, 0.25], ["Cu", "8f", 0, 0, 0.1768], ["Nb", "4c", 0, 0, 0], ["O", "8f", 0, 0, 0.0809], ["O", "8h", 0.2121, 0.7121, 0], ["O", "16l", 0.2493, 0.7493, 0.3149]], "relaxed_in": "r²SCAN+U (U = 3 eV on Cu)", "starting_structure": "a calculated one from the Materials Project"}, "values": {"magnetic_order": "antiferromagnetic", "kind_of_order_is_decided_in_this_method": true, "net_moment_μB_per_formula_unit": 0.0, "site_moments_μB": {"Cu": [0.59, -0.59]}, "list_of_orders": [{"order": "the ground state's order (spins opposed in all of the Cu–Cu pairs at 3.58 Å, all at 3.97 Å and none at 8.50 Å)", "energy_meV_per_magnetic_atom": -158}, {"order": "spins opposed in none of the Cu–Cu pairs at 3.58 Å, all at 3.97 Å and all at 8.50 Å", "energy_meV_per_magnetic_atom": -155}, {"order": "spins opposed in none of the Cu–Cu pairs at 3.58 Å, all at 3.97 Å and none at 8.50 Å", "energy_meV_per_magnetic_atom": -155}, {"order": "spins opposed in none of the Cu–Cu pairs at 3.58 Å, half at 3.97 Å and none at 8.50 Å", "energy_meV_per_magnetic_atom": -83}, {"order": "parallel spins", "energy_meV_per_magnetic_atom": 0}]}, "ground_state": {"method": "r²SCAN+U", "program": "dft", "energy_above_hull_meV_per_atom": 0}, "notes_on_the_results": {"notes": ["By their coarse meshes of k-points, the list's energies can be several meV off.", "Spins are opposed in all of the Cu–Cu pairs at 3.54 Å and in all at 3.97 Å. The pairs that O bridges at over 140° are Cu–O–Cu at 3.97 Å (168°), all opposed.", "This is the lowest state found from 14 collinear starts. The list's distances and energies, per Cu, are from rougher runs with fewer k-points, on the structure relaxed from parallel spins. With the two compared states relaxed and with the full k-points, this state lies 163 meV per Cu below parallel spins. The list leaves out further states, from −2.2 up. In the list, the state at 0 is a metal.", "The electrons with a U may settle in several states, and this is the lowest that a search found in this cell."]}}